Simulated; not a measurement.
{"formula": "Sc2Ir5Sn", "space_group": "Pbam", "property": "Mössbauer parameters", "of": {"nucleus": "119Sn"}, "method": {"name": "r²SCAN", "program": "dft", "known_error": "In our tests its isomer shifts missed 27 measured ones by 0.12 mm/s on average, and its splittings were typically a quarter off, and too large for tin(II)."}, "notes": ["The parameters are for atoms at rest. Velocities are for the γ ray of 23.87 keV. The splitting has the sign of eQVzz, for the excited level's tabulated quadrupole moment Q of −132 mb (Stone, IAEA, INDC(NDS)-0833, 2021).", "The isomer shift is against CaSnO₃ or SnO₂, from the density at the nucleus by a straight line that is fitted to the measured shifts of 27 sites. How well it ranks similar crystals hasn't been tested.", "Spin–orbit coupling is left out, which can move the gradients at and beside Ir and Sn. In our tests it moved some heavy elements' by next to nothing, and Bi's in Bi₂Se₃ by over half."], "values": {"sites": {"Sn": {"isomer_shift_mm_per_s": 1.28, "quadrupole_splitting_mm_per_s": 0.51, "Vzz_1e21_V_per_m2": -6.14, "asymmetry": 0.22, "Vzz_axis": "along c"}}}, "structure": {"cell": {"a": 5.548, "b": 11.105, "c": 4.094}, "sites": [["Sc", "4g", 0.2062, 0.1372, 0], ["Ir", "2b", 0, 0, 0.5], ["Ir", "4g", 0.2199, 0.3801, 0], ["Ir", "4h", 0.0376, 0.7564, 0.5], ["Sn", "2d", 0, 0.5, 0.5]], "relaxed_in": "r²SCAN", "starting_structure": "a guess, made by putting other elements into another crystal's structure, and relaxing or resizing it with learned potentials"}, "ground_state": {"method": "r²SCAN", "program": "dft", "energy_above_hull_meV_per_atom": 0, "magnetic_order": "none"}, "notes_on_the_results": {"notes": ["By Löwdin's projections, Sn's valence shell holds 1.33 s and 3.04 p electrons, of which the p orbital along the axis of Vzz holds 1.04 electrons, and the two across it 1.00 each on average. These counts move charge from anions to cations, so they compare only between sites with like neighbours, and to about 0.03 electron. In our tests an imbalance of under 0.2 electron followed the gradient poorly. In a few test crystals an s electron was worth about +3.6 mm/s of shift, and a p electron −0.4."]}, "run_times": {"this_property": ["r²SCAN single point with electric field gradients, 2 runs (16 atoms): 16 s (378 k-points) and 28 s (704 k-points) on 16 vCPUs (AMD EPYC).", "r²SCAN single point (16 atoms, 378 k-points): 24 s on 16 vCPUs (AMD EPYC).", "Together these used 18 vCPU-minutes."]}}